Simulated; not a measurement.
{"formula": "Hf2FeAl3", "space_group": "P6_3/mmc", "property": "relaxed structure and formation energy", "method": {"name": "r²SCAN", "program": "dft", "known_error": "On magnetic metals in our tests, it missed measured formation enthalpies by 0.08 eV per atom and volumes by 2% on average. Its competing phases and elements may have used any of our builds. Put on one zero, their energies agreed within 0.13 meV per atom in nine of ten, but about one magnetic run in fifty ended in another state."}, "notes": ["A learned potential took the relaxation's first steps, and DFT finished it. No distortion of lower symmetry was looked for, except any that an order of spins or orbitals brings, so the crystal may be unstable against one.", "The values with spin–orbit coupling rest on a further run, with no atom moved and the spins started along c. All the others leave it out.", "The hull is built from a list of measured and predicted phases of these elements, in the same method. Most of those were relaxed by a learned potential and then loosely by DFT, which in a few left the potential's cell as it was.", "In our tests the cohesive energies of 22 transition metals missed by 0.4 eV per atom on average, and a compound carries its elements' errors in proportion.", "The states at the Fermi level are averaged over about 0.1 eV.", "The formation energy is relative to hcp Hf, ferromagnetic bcc Fe and fcc Al.", "Our list of phases has no other structure of this formula, so none was compared.", "r²SCAN puts the magnetic metals Cr, Fe and Co too low in energy beside many of their compounds, so one that has been made can seem unstable, most of all where that element is among its competing phases. In our tests, the formation energies of CoSb, Co₂P, Zr₂Co, HfCo₂, FeGe, FeSi and Cr₃Si lay about 0.1 to 0.2 eV per atom above measured ones, but those of Pt's alloys with Cr or Fe (CrPt₃, FePt, FePt₃ and Fe₃Pt) lay about as far below.", "r²SCAN can give a metal moments that are too large, or that the real one lacks, and can choose the wrong order."], "caution": "Some of these results are doubtful; see the notes after them.", "values": {"formation_energy_eV_per_atom": -0.467, "energy_above_hull_meV_per_atom": 0, "cohesive_energy_eV_per_atom": 5.16, "band_gap_eV": 0.0, "states_at_fermi_level_per_eV_per_atom": 0.55, "unenhanced_sommerfeld_coefficient_mJ_per_K2_per_mol_of_atoms": 1.29, "density_g_per_cm3": 8.32, "volume_Å3_per_atom": 16.42, "magnetic_order": "antiferromagnetic", "kind_of_order_is_decided_in_this_method": true, "net_moment_μB_per_formula_unit": 0.0, "formation_energy_with_spin_orbit_eV_per_atom": -0.468, "band_gap_with_spin_orbit_eV": 0.0, "states_at_fermi_level_with_spin_orbit_per_eV_per_atom": 0.56, "dimensions_of_bonding": 3, "is_polar": false, "nearest_neighbours_Å": {"Fe–Al": 2.58, "Hf–Al": 3.0}, "neighbours": {"Hf": "9 Al (3 at 3.00 and 6 at 3.06 Å), 3 Fe at 3.05 Å and 4 Hf (3 at 3.16 and 1 at 3.21 Å)", "Fe": "6 Al at 2.58 Å and 6 Hf at 3.05 Å [icosahedron]", "Al": "2 Fe at 2.58 Å, 4 Al at 2.60 Å and 6 Hf (2 at 3.00 and 4 at 3.06 Å) [icosahedron]"}, "lowest_mixture_of_other_formulas": [{"formula": "HfAl2", "space_group": "P6_3/mmc", "share_of_atoms": 0.667, "formation_energy_eV_per_atom": -0.512, "structure_is_from": "the Materials Project"}, {"formula": "Hf2Fe3Al", "space_group": "P6_3/mmc", "share_of_atoms": 0.333, "formation_energy_eV_per_atom": -0.335, "structure_is_by_analogy": true}], "energy_above_that_mixture_meV_per_atom": -13}, "structure": {"cell": {"a": 5.204, "c": 8.403}, "sites": [["Hf", "4f", "1/3", "2/3", 0.059], ["Fe", "2a", 0, 0, 0], ["Al", "6h", 0.8332, 0.6664, 0.25]], "relaxed_in": "r²SCAN", "before_relaxation": {"source": "a calculated one from the Alexandria database", "space_group": "P6_3/mmc", "cell": {"a": 5.209, "c": 8.318}, "sites": [["Hf", "4f", "1/3", "2/3", 0.0562], ["Fe", "2a", 0, 0, 0], ["Al", "6h", 0.8346, 0.6692, 0.25]]}}, "notes_on_the_results": {"notes": ["The relaxed crystal is itself among the listed phases, one from Alexandria.", "A non-collinear magnetic order, of which none was calculated, is likely to be lower.", "In its magnetic order, a distortion shifts atoms by up to 0.01 Å, which is averaged out in the structure that is given."]}, "run_times": {"relaxation_and_ground_state": ["The learned potential PET-OMat, first guess at the structure, which DFT may not use (12 atoms): 10 s on 4 vCPUs (Intel Xeon).", "r²SCAN single point, 8 runs (12 atoms): from 10 s (320 k-points, light settings) to 26 s (294 k-points, spin-polarised, light settings) on 4 vCPUs (AMD EPYC), summing to 2.5 min.", "r²SCAN single point, 12 runs (spin-polarised): from 8 s (12 atoms, 320 k-points, light settings) to 25 s (24 atoms, 256 k-points, light settings) on 16 vCPUs (AMD EPYC), summing to 3.4 min.", "r²SCAN relaxation, 2 runs (spin-polarised): 12 s (12 atoms, 245 k-points, 5 steps) and 25 s (24 atoms, 90 k-points, 4 steps) on 16 vCPUs (AMD EPYC).", "r²SCAN single point with band energies (24 atoms, 224 k-points, bands at 135 k-points, spin-polarised): 74 s on 16 vCPUs (AMD EPYC).", "r²SCAN single point with density of states (24 atoms, 54 k-points, 432-point k-mesh for the density of states, spin-polarised): 34 s on 16 vCPUs (AMD EPYC).", "r²SCAN+SOC single point with density of states (24 atoms, 54 k-points, 432-point k-mesh for the density of states): 2.1 min on 16 vCPUs (AMD EPYC).", "Together these used 2.3 vCPU-hours."]}}